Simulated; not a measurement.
{"formula": "Sc7Hf", "space_group": "Immm", "property": "plasma frequency and Fermi velocity", "method": {"name": "r²SCAN", "program": "The DFT code and BoltzTraP2 26.3.1", "known_error": "In our tests on 28 metals, its plasma frequencies missed the measured ones by 13% in the median and were mostly too high, most of all in the magnets Fe and FeSn, at 1.7 and 2.6 times the measured."}, "notes": ["BoltzTraP2 interpolated the bands from 1680 irreducible k-points. The sums over the Fermi surface are at 300 K, without spin–orbit coupling. The plasma frequency is Drude's, unscreened. All electrons are taken to have one mean free path λ, which isn't calculated. Correlations that make electrons heavier are left out.", "These are the figures of the magnetic order that is given, and can change much with that order.", "The remaining notes are on the crystal's structure and ground state.", "r²SCAN can give a metal moments that are too large, or that the real one lacks, and can choose the wrong order."], "structure": {"cell": {"a": 3.181, "b": 10.132, "c": 12.052}, "sites": [["Sc", "2a", 0, 0, 0], ["Sc", "4i", 0, 0, 0.2634], ["Sc", "8l", 0, 0.2602, 0.3736], ["Hf", "2d", 0.5, 0, 0.5]], "relaxed_in": "r²SCAN", "starting_structure": "a calculated one from the Alexandria database"}, "values": {"plasma_frequency_eV": 1.97, "rms_fermi_velocity_1e5_m_per_s": 1.79, "resistivity_times_mean_free_path_1e-16_ohm_m2": 25.2, "lowest_plasma_frequency_eV": 1.17, "highest_plasma_frequency_eV": 2.71, "resistivity_times_mean_free_path_along_best_axis_1e-16_ohm_m2": 13.7, "resistivity_times_mean_free_path_along_worst_axis_1e-16_ohm_m2": 63.7}, "ground_state": {"method": "r²SCAN", "program": "dft", "energy_above_hull_meV_per_atom": 79, "magnetic_order": "antiferromagnetic"}, "notes_on_the_results": {"notes": ["The plasma frequency is 2.71 eV along a, 1.72 along b and 1.17 along c, with a root mean square of 1.97. On their own k-mesh, these sums have 1.12 states per eV and atom at the Fermi level.", "The resistivity times λ is 13.7 × 10⁻¹⁶ Ω m² along a, 32.8 along b and 63.7 along c, with a harmonic mean of 25.2."]}, "run_times": {"this_property": ["r²SCAN single point with band energies, 12 runs (16 atoms, 216 k-points, spin-polarised): from 49 s (bands at 114 k-points) to 6.7 min (bands at 560 k-points) on 16 vCPUs, summing to 33 min.", "BoltzTraP2, band interpolation and Boltzmann transport, 5 runs (16 atoms, 32 bands): from 8 s (48 irreducible k-points) to 22 s (1,680 irreducible k-points) on 4 vCPUs (AMD EPYC), summing to 56 s.", "Together these used 8.9 vCPU-hours."]}}